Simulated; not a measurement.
{"formula": "BaTe", "space_group": "Fm-3m", "property": "point defect", "of": {"defect": "F on Te's site"}, "method": {"name": "r²SCAN+rVV10 supercell at one k-point, searched from several starting structures in PBEsol, corrected for its size, and set against HSE06's band edges", "program": "VASP 6.6.1, with our DFT code for the band edges and the permittivity, and pydefect 0.10.1 for the correction", "known_error": "Twenty donors' levels were 0.15 eV from measured ones on average, but the seven deeper than 0.1 eV were 0.4 off and the worst 1.4; formation energies were 0.5 eV off for Schottky and Frenkel pairs, nearly all in halides, and a like calculation of neutral oxygen vacancies was 0.8 eV off."}, "notes": ["Charges from +1 to −1 were calculated, in a supercell of 54 atoms whose images lie 14.9 Å apart. There, at one mean-value k-point, away from Γ, VASP relaxed ten defect structures with PBEsol, and then, with r²SCAN+rVV10, the best at each charge that the defect held. A relaxation stops, often at its first step in the second functional, once it is predicted to gain under 4 meV more in the first or 8 meV in the second, and that gain is counted. One that runs out of steps may have up to 50 meV left. The size correction (after Kumagai and Oba) uses a static permittivity of 11.1.", "Only the nearest neighbours are listed, so longer bonds may be left out.", "The remaining notes are on the crystal's structure and ground state.", "The gap in r²SCAN+rVV10 is typically 20 to 30% too narrow, by our tests.", "With spin–orbit coupling a gap in r²SCAN+rVV10 is usually too narrow, so it needn't be nearer the real one than the gap without."], "caution": "Some of these results are doubtful; see the notes after them.", "values": {"host_band_gap_eV": 2.3, "stable_charges": [1, 0], "transition_levels": [{"charges": "+1/0", "above_valence_band_eV": 2.26, "below_conduction_band_eV": 0.04, "kind": "shallow donor"}], "formation_energy_with_fermi_level_at_valence_band_top_eV": {"+1": -0.99, "0": 1.27}, "formation_energy_with_fermi_level_in_mid_gap_eV": 0.16, "growth_for_these_energies": {"favours_the_defect": "most", "chemical_potentials_from_elements_at_0_K_eV": {"F": -6.38, "Te": -4.23}, "in_equilibrium_with": ["elemental Ba", "solid Ba₂TeF₂ from Alexandria"]}}, "structure": {"cell": {"a": 7.016}, "sites": [["Ba", "4a", 0, 0, 0], ["Te", "4b", 0.5, 0.5, 0.5]], "relaxed_in": "r²SCAN+rVV10", "starting_structure": "a measured one from the Crystallography Open Database"}, "ground_state": {"method": "r²SCAN+rVV10", "program": "our DFT code", "energy_above_hull_meV_per_atom": 0, "magnetic_order": "none"}, "notes_on_the_results": {"notes": ["Aligned by the mean electrostatic potential, HSE06's valence-band top lies 0.26 eV below r²SCAN+rVV10's, and its conduction-band bottom 0.21 eV above r²SCAN+rVV10's, whose gap is 1.84 eV with the supercell's settings. These values leave out spin–orbit coupling, which narrows the ground state's gap by 0.26 eV. Unless it is said below, a deep level stays put while those edges move, so its depth changes by that edge's shift.", "The level (+1/0) is shallow: no deeper state of its electron was found by a search that began in PBEsol, and a hydrogen-like model with a calculated band mass of 0.36 free-electron masses binds it by roughly 0.04 eV.", "At a charge of +1, it has 3 Ba at 2.73 Å, where Te had 6 Ba at 3.51 Å (of which 3 Ba are now 4.57 Å away), and lies 1.2 Å off the site.", "At a charge of −1 the extra electrons spread widely from each of the search's usual starting structures that settled in PBEsol, whose conduction band lies too low. So three distorted starting structures were relaxed again at a k-point where that band lies 0.22 eV higher. None gave a settled structure with those electrons localised in the gap. A DX centre isn't ruled out.", "F₂ is taken as no richer than at 1000 K and 1 bar, and all else is at 0 K. With the Fermi level less than 0.99 eV above the valence-band top its energy is below zero, so it would form until it had pushed the Fermi level back."]}, "run_times": {"this_property": ["Our DFT code, r²SCAN single point, 2 runs (2 atoms): 5 s (5×5×5 k-mesh) and 5 s (432 k-points) on 4 vCPUs (AMD EPYC).", "Our DFT code, r²SCAN single point with band energies, 4 runs (2 atoms): from 3 s (5×5×5 k-mesh, bands at 12 k-points) to 5 s (6×6×6 k-mesh, bands at 4 k-points) on 4 vCPUs, summing to 16 s.", "Our DFT code, HSE06 single point with band energies (2 atoms, 5×5×5 k-mesh, bands at 1 k-point): 9 s on 16 vCPUs (AMD EPYC).", "Our DFT code, r²SCAN DFPT Γ-point phonons, permittivity and Born charges with their ground state (2 atoms, 6×6×6 k-mesh, further k-points of its own for the field's response): 11 s on 4 vCPUs (Intel Xeon 6975P-C).", "pydefect, finite-size charge corrections, 8 runs: 2 to 6 s each on 4 vCPUs (Intel Xeon), summing to 27 s.", "Its runs, timed or not, include those on the perfect crystal, and any on an element, but not those behind its hull of competing phases."]}}